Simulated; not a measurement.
{"material": "amorphous SiO₂/largely crystalline HfO₂ with an oxide layer of 75% Ta and 25% Be", "family": "dipole layers between amorphous silica and largely crystalline hafnia", "design": {"dopant": "Ta", "codopant": "Be", "share": 25}, "added_cations_1e14_per_cm2": {"Be": 1.81, "Ta": 5.44}, "method": "Learned potentials made this structure. NEP89 quenched the two films, and PET-MAD relaxed them, and then, with every mass set to 25 u, melted the middle of the stack at 5000 K, held it at 3200 K for 4.5 ps, cooled it to 1400 K in 9 ps and then to 100 K, and relaxed it. r²SCAN at 500 eV (PAW, Γ point, dipole correction) then relaxed it for up to 12 steps, towards 0.12 eV/Å. Atoms tagged 0 stayed where the potentials put them, and those tagged 2 moved as one body. The undoped stacks' and crystalline oxides' values were calculated beforehand in the DFT code, with the same PAW files. A threshold shift is the vacuum step of a blank, which is the same stack with a layer of HfO₂, less this stack's.", "check_against_measurements": "This method missed its check: for six elements, differences between mean shifts were 0.32 V off, where 0.25 was allowed and predicting no change gives 0.44. That supports a large change's direction, and not its size. The other quantities are unchecked. No measured shift was compared for Be.", "limits": "There is no silicon channel, gate metal or fixed charge, and the layer was put at the interface by hand. The potentials have no explicit long-range electrostatics. PET-MAD's energies favour large dipoles more than r²SCAN's do, so it probably exaggerates differences between layers. The slab's free faces can set its gap. The melt's height is fixed by an assumed volume for each oxide, which the added thickness mostly repeats.", "note": "This is one small glass. Its step scatters from glass to glass by 0.6 to 1.2 V, depending on the layer, so only the mean of many is a prediction. A state's shares are as the DFT code divides it among the atoms, and another division would give other shares.", "zero_of_the_shifts": "The blank only adds HfO₂ to HfO₂, which should shift nothing, yet its vacuum step lies 0.26 ± 0.05 V from that of the stack with no layer, for an unknown cause. So the zero of these shifts is unsure by about that much, and those from the blank were mostly more negative than the measured ones. This layer's mean shift is negative from the blank and positive from the stack with no layer, so the calculation doesn't show which way it moves a threshold.", "threshold_shift_of_all_cells_V": {"mean": -0.051, "standard_error": 0.069, "cells": 128, "mean_from_the_stack_with_no_layer": 0.214}, "r2SCAN": {"vacuum_step_hafnia_less_silica_eV": -0.755, "slab_gap_eV": 3.757, "highest_filled_state_shares": {"O": 0.92, "Si": 0.0, "Hf": 0.05, "Ta": 0.0, "Be": 0.02}, "lowest_empty_state_shares": {"O": 0.37, "Si": 0.01, "Hf": 0.05, "Ta": 0.57, "Be": 0.01}, "threshold_shift_V": -1.067, "largest_force_left_eV_per_angstrom": 0.115, "dopants": {"Be": {"effective_coordination_number": 3.77, "oxygen_bond_angstrom": 1.648, "share_of_its_oxygens_on_Si": 0.25, "share_of_its_oxygens_on_Hf": 0.75}, "Ta": {"effective_coordination_number": 4.87, "oxygen_bond_angstrom": 1.923, "share_of_its_oxygens_on_Si": 0.3, "share_of_its_oxygens_on_Hf": 0.59}}, "Si_O_Si_bridges": 43, "oxygens_on_one_Si": 10, "O_O_bonds": 0}, "structure_from_the_learned_potentials": {"cell_angstrom": [10.5, 10.5, 29.0], "elements": "O O Si O O O O O O Si Si Si Si O O Si O Si O O O Si Si O O Si O O Si O O O O Si O Si Si O O Si O O O O O O O O Si O O O Si O O O O Si Si Si Si O Si Si O O O O O Si O O Hf O O Hf O Hf Hf O O O Hf Hf O O Hf O Hf O Hf O O O Hf O Hf O O O O O Hf O O O O O O O O O O O O O O O O Hf O O Hf Hf O O O Hf O O Hf Hf O O O Hf O O Hf Hf O Hf Hf Hf O Ta O O O O Ta O Ta Ta O O O O O Ta O O O Ta O Be O O Be", "tags": "1100100101001000111011101110101010011110011010010110010101100001001110102121212121212111222222121111122122221112111121111112112222112222122121221111111111111111111111111", "positions_angstrom": [[9.904, 1.733, 12.761], [4.361, 8.382, 9.832], [0.344, 5.976, 6.127], [9.718, 9.804, 5.315], [3.574, 3.863, 10.061], [4.152, 6.838, 7.814], [7.251, 0.693, 5.2], [8.752, 3.855, 11.4], [0.529, 8.757, 7.434], [6.464, 0.501, 11.124], [0.458, 9.596, 8.806], [3.5, 6.407, 6.387], [6.188, 6.467, 12.914], [6.832, 5.11, 6.677], [0.654, 3.058, 7.858], [5.507, 4.121, 6.545], [6.765, 10.376, 9.681], [0.196, 8.597, 10.928], [7.985, 5.393, 9.191], [6.113, 8.684, 7.819], [1.654, 2.292, 10.308], [5.03, 4.251, 9.546], [7.588, 4.704, 10.652], [4.323, 5.068, 5.93], [10.473, 9.42, 12.297], [1.484, 6.16, 11.942], [7.916, 3.242, 15.03], [5.189, 3.599, 8.053], [0.536, 2.072, 9.168], [5.562, 2.706, 5.673], [7.116, 5.677, 11.871], [8.28, 10.356, 7.403], [5.111, 1.395, 11.242], [6.818, 10.139, 8.086], [4.544, 0.043, 5.283], [2.486, 3.402, 11.14], [6.384, 2.664, 15.16], [5.143, 7.358, 12.075], [9.658, 9.077, 9.733], [5.759, 1.071, 5.837], [3.595, 9.379, 7.434], [5.312, 5.815, 14.115], [6.336, 3.706, 10.34], [9.48, 6.137, 7.056], [3.307, 2.879, 12.435], [8.721, 3.647, 7.407], [3.735, 7.748, 5.425], [1.489, 9.113, 10.012], [0.486, 8.895, 5.8], [9.659, 1.996, 9.996], [0.27, 7.005, 11.253], [1.92, 6.02, 6.604], [4.563, 8.34, 8.238], [7.694, 1.41, 11.574], [1.916, 9.595, 5.355], [5.065, 5.849, 9.921], [0.292, 7.362, 5.23], [4.318, 7.042, 10.738], [4.532, 1.845, 12.696], [8.717, 0.44, 5.931], [3.476, 9.358, 5.805], [0.119, 4.393, 5.648], [10.071, 3.192, 6.642], [9.041, 2.257, 11.468], [9.642, 1.796, 5.93], [0.574, 0.648, 8.43], [2.837, 6.687, 11.246], [1.537, 0.493, 14.212], [5.723, 2.353, 13.69], [8.234, 5.179, 7.544], [10.327, 8.962, 15.105], [5.866, 0.78, 7.433], [6.654, 5.836, 22.274], [3.925, 0.548, 13.405], [4.905, 6.949, 21.983], [8.871, 9.745, 16.301], [6.652, 4.463, 23.746], [5.255, 9.183, 19.761], [1.406, 3.172, 23.374], [9.103, 8.487, 17.846], [3.156, 4.463, 23.745], [6.909, 8.206, 19.76], [8.405, 8.422, 23.37], [2.885, 1.565, 18.458], [1.407, 9.677, 21.787], [9.711, 1.056, 15.523], [8.969, 4.692, 16.339], [10.084, 3.025, 20.04], [3.154, 5.836, 22.271], [3.154, 9.713, 23.746], [10.155, 0.589, 22.27], [10.155, 4.465, 23.746], [3.155, 2.022, 23.8], [6.655, 7.272, 23.799], [1.588, 9.306, 19.583], [1.406, 4.427, 21.79], [10.279, 6.87, 18.476], [10.186, 5.6, 20.191], [6.59, 5.352, 20.173], [1.228, 2.759, 18.165], [1.084, 0.302, 18.294], [8.403, 4.427, 21.791], [8.405, 3.172, 23.373], [3.083, 3.059, 19.904], [10.155, 2.024, 23.798], [3.154, 7.272, 23.796], [4.905, 1.7, 21.983], [10.155, 7.275, 23.798], [8.525, 0.46, 18.06], [1.365, 6.488, 13.548], [1.39, 5.526, 18.272], [8.403, 9.677, 21.786], [8.252, 10.186, 14.119], [7.179, 5.794, 16.093], [9.938, 0.479, 20.156], [3.137, 0.263, 20.009], [8.404, 6.951, 21.982], [3.197, 5.582, 20.081], [3.453, 8.223, 19.505], [6.462, 1.312, 18.17], [10.277, 6.417, 16.254], [6.655, 0.293, 20.069], [8.522, 9.407, 19.651], [6.654, 0.586, 22.273], [4.754, 2.305, 18.298], [2.412, 8.698, 15.256], [10.154, 9.715, 23.739], [1.406, 8.422, 23.37], [4.904, 9.674, 21.789], [1.406, 1.704, 21.983], [8.315, 4.336, 19.679], [1.409, 4.217, 19.741], [4.906, 4.425, 21.788], [6.656, 2.022, 23.799], [6.655, 9.713, 23.745], [4.905, 8.42, 23.372], [6.817, 2.963, 19.412], [8.404, 1.703, 21.982], [3.154, 0.586, 22.274], [4.965, 4.059, 19.62], [1.404, 6.952, 21.981], [3.153, 6.632, 18.208], [10.154, 5.837, 22.274], [4.906, 3.171, 23.372], [3.23, 0.881, 16.527], [10.301, 0.094, 13.811], [2.668, 6.203, 16.1], [5.417, 3.756, 15.866], [4.626, 5.131, 17.92], [10.306, 8.33, 19.998], [6.646, 9.279, 14.059], [1.496, 8.007, 17.954], [10.112, 1.745, 18.632], [5.399, 5.679, 16.067], [7.094, 8.924, 16.033], [4.983, 9.449, 15.102], [5.442, 9.961, 17.901], [6.531, 1.376, 16.139], [1.458, 4.568, 11.632], [3.199, 10.368, 15.015], [10.296, 3.714, 15.37], [4.886, 7.431, 16.926], [8.919, 3.084, 17.784], [1.301, 7.142, 15.318], [8.704, 5.606, 18.186], [9.405, 2.536, 15.06], [7.17, 7.547, 13.645], [6.282, 9.885, 12.304], [5.57, 8.885, 16.644]]}, "structure_after_r2SCAN": {"cell_angstrom": [10.5, 10.5, 29.0], "elements": "O O Si O O O O O O Si Si Si Si O O Si O Si O O O Si Si O O Si O O Si O O O O Si O Si Si O O Si O O O O O O O O Si O O O Si O O O O Si Si Si Si O Si Si O O O O O Si O O Hf O O Hf O Hf Hf O O O Hf Hf O O Hf O Hf O Hf O O O Hf O Hf O O O O O Hf O O O O O O O O O O O O O O O O Hf O O Hf Hf O O O Hf O O Hf Hf O O O Hf O O Hf Hf O Hf Hf Hf O Ta O O O O Ta O Ta Ta O O O O O Ta O O O Ta O Be O O Be", "tags": "1100100101001000111011101110101010011110011010010110010101100001001110102121212121212111222222121111122122221112111121111112112222112222122121221111111111111111111111111", "positions_angstrom": [[9.955, 1.887, 12.885], [4.384, 8.414, 9.827], [0.344, 5.976, 6.127], [9.718, 9.804, 5.315], [3.624, 3.943, 10.047], [4.152, 6.838, 7.814], [7.251, 0.693, 5.2], [8.798, 3.913, 11.404], [0.529, 8.757, 7.434], [6.6, 0.536, 11.079], [0.458, 9.596, 8.806], [3.5, 6.407, 6.387], [6.268, 6.508, 12.837], [6.832, 5.11, 6.677], [0.654, 3.058, 7.858], [5.507, 4.121, 6.545], [6.883, 10.376, 9.659], [0.235, 8.546, 10.872], [8.027, 5.421, 9.168], [6.113, 8.684, 7.819], [1.803, 2.258, 10.24], [5.084, 4.293, 9.533], [7.644, 4.738, 10.621], [4.323, 5.068, 5.93], [10.55, 9.447, 12.182], [1.552, 6.131, 11.878], [8.159, 3.188, 14.744], [5.189, 3.599, 8.053], [0.615, 2.072, 9.167], [5.562, 2.706, 5.673], [7.199, 5.778, 11.768], [8.28, 10.356, 7.403], [5.258, 1.443, 11.111], [6.818, 10.139, 8.086], [4.544, 0.043, 5.283], [2.565, 3.394, 11.104], [6.643, 2.624, 14.963], [5.162, 7.385, 12.063], [9.672, 9.035, 9.707], [5.759, 1.071, 5.837], [3.595, 9.379, 7.434], [5.451, 5.745, 13.996], [6.39, 3.744, 10.323], [9.48, 6.137, 7.056], [3.42, 2.865, 12.372], [8.721, 3.647, 7.407], [3.735, 7.748, 5.425], [1.518, 9.078, 9.957], [0.486, 8.895, 5.8], [9.804, 2.051, 10.084], [0.311, 6.962, 11.216], [1.92, 6.02, 6.604], [4.563, 8.34, 8.238], [7.829, 1.428, 11.557], [1.916, 9.595, 5.355], [5.152, 5.894, 9.885], [0.292, 7.362, 5.23], [4.366, 7.059, 10.709], [4.682, 1.868, 12.571], [8.717, 0.44, 5.931], [3.476, 9.358, 5.805], [0.119, 4.393, 5.648], [10.071, 3.192, 6.642], [9.136, 2.334, 11.526], [9.642, 1.796, 5.93], [0.574, 0.648, 8.43], [2.879, 6.657, 11.138], [1.778, 0.521, 13.957], [5.881, 2.399, 13.529], [8.234, 5.179, 7.544], [10.575, 8.987, 14.952], [5.866, 0.78, 7.433], [6.959, 5.671, 22.023], [4.173, 0.504, 13.226], [5.21, 6.784, 21.732], [9.068, 9.725, 16.142], [6.957, 4.298, 23.495], [5.486, 9.057, 19.52], [1.711, 3.007, 23.123], [9.379, 8.408, 17.615], [3.461, 4.298, 23.494], [7.152, 8.093, 19.477], [8.71, 8.257, 23.119], [3.194, 1.465, 18.249], [1.712, 9.512, 21.537], [9.964, 1.052, 15.383], [9.243, 4.554, 16.059], [10.381, 2.849, 19.807], [3.458, 5.671, 22.021], [3.459, 9.548, 23.495], [10.46, 0.424, 22.019], [10.46, 4.3, 23.496], [3.46, 1.857, 23.55], [6.96, 7.107, 23.548], [1.802, 9.213, 19.326], [1.711, 4.262, 21.54], [10.524, 6.734, 18.23], [10.468, 5.428, 19.933], [6.907, 5.207, 19.927], [1.537, 2.654, 17.935], [1.389, 0.194, 17.991], [8.708, 4.262, 21.54], [8.71, 3.007, 23.123], [3.376, 2.934, 19.687], [10.46, 1.859, 23.547], [3.459, 7.107, 23.546], [5.21, 1.536, 21.733], [10.46, 7.11, 23.547], [8.765, 0.379, 17.878], [1.539, 6.498, 13.463], [1.673, 5.425, 18.045], [8.708, 9.512, 21.535], [8.457, 10.148, 14.026], [7.48, 5.759, 15.837], [10.317, 0.282, 19.88], [3.408, 0.13, 19.773], [8.709, 6.786, 21.732], [3.482, 5.445, 19.851], [3.66, 8.114, 19.294], [6.714, 1.204, 17.947], [10.528, 6.328, 16.058], [6.926, 0.153, 19.828], [8.778, 9.274, 19.421], [6.959, 0.421, 22.023], [5.041, 2.238, 18.075], [2.624, 8.701, 15.098], [10.459, 9.55, 23.489], [1.711, 8.257, 23.119], [5.209, 9.509, 21.538], [1.711, 1.539, 21.732], [8.624, 4.197, 19.423], [1.702, 4.091, 19.495], [5.211, 4.26, 21.538], [6.96, 1.857, 23.549], [6.96, 9.548, 23.494], [5.21, 8.255, 23.122], [7.128, 2.83, 19.156], [8.709, 1.538, 21.732], [3.459, 0.421, 22.024], [5.27, 3.937, 19.392], [1.709, 6.787, 21.731], [3.426, 6.528, 18.013], [10.459, 5.672, 22.024], [5.211, 3.006, 23.121], [3.474, 0.954, 16.266], [10.53, 0.048, 13.747], [2.998, 6.128, 15.893], [5.743, 3.705, 15.756], [4.919, 5.063, 17.738], [10.573, 8.163, 19.758], [6.813, 9.308, 13.97], [1.741, 7.896, 17.638], [10.426, 1.626, 18.368], [5.703, 5.626, 15.92], [7.279, 8.93, 15.935], [5.156, 9.425, 14.993], [5.57, 9.937, 17.707], [6.8, 1.302, 15.899], [1.506, 4.532, 11.594], [3.397, 10.37, 14.824], [10.564, 3.693, 15.008], [5.16, 7.375, 16.797], [9.254, 2.982, 17.523], [1.593, 7.099, 15.256], [8.962, 5.482, 17.935], [9.699, 2.511, 14.536], [7.268, 7.564, 13.562], [6.425, 9.899, 12.221], [5.75, 8.849, 16.489]]}, "run_times": ["melt and quench of 2 cells with the learned potential PET-MAD, 64 runs (169 atoms): 2,091 to 5,476 s each on 4 vCPUs (AMD EPYC, Intel Xeon).", "r²SCAN relaxation, 128 runs (169 atoms): 141 to 1,250 s each on 16 vCPUs (AMD EPYC, Intel Xeon).", "HSE06 single point, 4 runs (169 atoms): 439 to 1,078 s each on 16 vCPUs (AMD EPYC, Intel Xeon)."]}